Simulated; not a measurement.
{"title": "NH₂* + H* → NH₃(g), at two neighbouring top atoms (Ga–NH₂ and Ga–H) on otherwise H-covered GaN(0001), with one Mg atom in the nearest like top site that isn't bonded to the site", "sort": "recombinative desorption", "process": "epitaxy on GaN from the vapour, or its doping, pretreatment or contamination", "equation": "NH₂* + H* → NH₃(g)", "surface": "H-covered GaN(0001), with one Mg atom in the nearest like top site that isn't bonded to the site: the face that ends in Ga. Three top atoms in four bear H, except at the reacting site. The site is two neighbouring top atoms (Ga and Ga), of which the first bears NH₂ and the second H. In the equation, * marks a group on the surface.", "series": [{"series": "recombinative desorption, as a guest atom changes (reaction: NH₂* + H* → NH₃(g); crystal: GaN; face: (0001); cover of the other sites: H; at two neighbouring top atoms (Ga–NH₂ and Ga–H), with one top atom in four uncovered)", "what_changes": "a guest atom", "here": "with one Mg atom in the nearest like top site that isn't bonded to the site"}, {"series": "recombinative desorption, as the reaction changes (crystal: GaN; face: (0001); cover of the other sites: H; site: two neighbouring top atoms; a guest atom: with one Mg atom in the nearest like top site that isn't bonded to the site)", "what_changes": "the reaction", "here": "NH₂* + H* → NH₃(g), at two neighbouring top atoms (Ga–NH₂ and Ga–H), with one top atom in four uncovered"}], "method": {"slab": "The slab has 8 atomic layers, and was built at the bulk's r²SCAN+rVV10 lattice constants. Its lowest two layers are held, as is the underside's ending of H on three dangling bonds in four and BF₃ on the fourth. The top's reconstruction and cover were chosen, and weren't tested against others. For this record DFT relaxed all but the 45 held atoms of the slab's 128 (Ga₄₇MgB₃N₄₉H₁₉F₉), in a periodic cell of 11.01 by 11.01 Å at 120° (1.05 nm²) that is 25 Å high.", "dft": "Plane-wave PAW DFT in our DFT code, with a cutoff of 570 eV (around which the plane waves fade out), a 2×2 mesh of k-points shifted from Γ by 0.5 and 0.5 of a step, Gaussian smearing of 0.02 eV and a dipole correction. Each gas is one molecule in a box, at the same cutoff. Structures were converged on r²SCAN+rVV10's own forces, to 0.03 eV/Å unless a doubt says otherwise, by our optimiser, in which a learned potential only chooses the next point. Each energy is then a single point with a search for lower electronic states, magnetic ones included. The values in HSE06-D3(BJ), rev-vdW-DF2 and RPBE are such single points on r²SCAN+rVV10's structures, and not those methods' own minima or saddles. RPBE has no dispersion term, so can put a state that dispersion binds, as it does a large adsorbed molecule, far too high.", "search": "Paths were searched with the potential PET-MAD (PET-MAD-S 1.6, learned from r²SCAN without spin), with D3(BJ) added. From 1 choice of reacting atoms it relaxed 95 poses with the bonds half made, tried to climb from 1 of them to saddles, and drove the bonds from 10 other starts, and found 6 paths, repeats included. One of the lowest paths was then tried in DFT. Each saddle has a negative curvature in DFT, and was followed down on both sides. A lower path, or another reaction altogether, may exist.", "zero_point_terms": "They are harmonic, from the vibrations of 12 atoms at and around the reacting bonds, with all the others held. Each is for r²SCAN+rVV10's own states, and needn't suit a method whose value is between others.", "warnings": "The optimiser's points go through the program's interface for dynamics, which can warn of a trajectory's energy whenever the search jumps to an unrelated structure. A real change of electronic state at a given structure shows against its single point, and is then listed as a doubt."}, "known_errors": ["This sort of step missed our check against measurements. Against 6 measured barriers to the desorption of H₂ from Si, Ge and diamond, and of HCl and HBr from Ge, with zero-point terms added and the lowest of our mechanisms for each, r²SCAN+rVV10 was off by 0.33 eV on average (15% of their mean size), and too high in 4. On the same structures the error was 0.34 eV (15%) in HSE06-D3(BJ), 0.43 eV (19%) in rev-vdW-DF2, 0.49 eV (21%) in RPBE. Of 8 differences over 0.3 eV between those cases, r²SCAN+rVV10 had the right sign in 8, and was off by 0.63 eV (39%) on average. Most of the references rest on desorption peaks with an assumed prefactor, and are uncertain by about 15%. The largest misses, on diamond, are each for one mechanism. ", "In 94 random steps of this kind, a second search with two to four times the tries found a path more than 0.1 eV lower, or one with no barrier, in 6, where barriers averaged 1.0 eV. Six slower ones hadn't ended, and neither search can find a mechanism that wasn't among its routes.", "On our structures, mostly of non-metals, VASP's single points repeated 133 of r²SCAN+rVV10's barriers to 0.008 eV on average (1% of their mean size), and 159 reaction energies to 0.012 eV (1%). A finer k-mesh moved such values by under 0.01 eV on average (under 1%), and by 0.17 eV at most.", "Energies are electronic ones, extrapolated to no smearing, with no zero-point, thermal or entropy terms and no spin–orbit coupling. They hold for this slab and coverage, and the slab's size wasn't varied for this case."], "doubts": ["Some of these results are doubtful; see the notes after them."], "reacting_bonds": {"site_and_mechanism": "the two groups join and leave", "bonds_to_form": ["N126–H125"], "bonds_to_break": ["Ga3–H125"], "bonds_free_to_break_or_stay": ["Ga6–N126"]}, "outcome": "Two saddles were found on the path. The path's largest rise is from the path's end to the products apart.", "values": [{"quantity": "barrier", "definition": "The energy of saddle 2 less that of the surface before the step. It's the path's largest rise from a minimum to a later saddle. In HSE06-D3(BJ), another of the path's saddles or minima gives a larger value, which is the one given.", "eV": {"r²SCAN+rVV10": 0.26, "HSE06-D3(BJ)": 0.24, "rev-vdW-DF2": 0.45, "RPBE": 0.51}, "agreement": "The slab's 3 methods with dispersion span 0.21 eV, or 81% of r²SCAN+rVV10's value.", "zero_point_term_to_add_eV": {"r²SCAN+rVV10": -0.09}}, {"quantity": "reverse barrier", "definition": "The energy of saddle 2 less that of the path's end. It's the largest such rise on the way back from the path's end. In HSE06-D3(BJ), another of the path's saddles or minima gives a larger value, which is the one given.", "eV": {"r²SCAN+rVV10": 1.35, "HSE06-D3(BJ)": 1.95, "rev-vdW-DF2": 1.24, "RPBE": 1.28}, "agreement": "The slab's 3 methods with dispersion span 0.71 eV, or 53% of r²SCAN+rVV10's value.", "zero_point_term_to_add_eV": {"r²SCAN+rVV10": -0.26}}, {"quantity": "largest rise", "definition": "Each method's own largest rise from one state to a later one, between the reactants and the products, among the states that it calculated. In r²SCAN+rVV10 it's from the path's end to the products apart.", "eV": {"r²SCAN+rVV10": 1.46, "HSE06-D3(BJ)": 1.48, "rev-vdW-DF2": 1.28, "RPBE": 0.78}, "agreement": "The slab's 3 methods with dispersion span 0.20 eV, or 14% of r²SCAN+rVV10's value.", "zero_point_term_to_add_eV": {"r²SCAN+rVV10": -0.13}}, {"quantity": "reaction energy"}, {"quantity": "reaction energy before anything leaves"}, {"quantity": "desorption energy of what leaves", "definition": "The energy of the products apart less that of the path's end. It includes the surface's relaxation afterwards, and no barrier to it was searched for.", "eV": {"r²SCAN+rVV10": 1.46, "HSE06-D3(BJ)": 1.48, "rev-vdW-DF2": 1.28, "RPBE": 0.78}, "agreement": "The slab's 3 methods with dispersion agree on the sign, and span 0.20 eV, or 14% of r²SCAN+rVV10's value. RPBE, without dispersion, has the same sign as r²SCAN+rVV10.", "zero_point_term_to_add_eV": {"r²SCAN+rVV10": -0.13}}], "rate_constants": {"about": "log₁₀ of rates in s⁻¹ over one saddle at one site, by harmonic transition-state theory. Each takes its method's energies, and r²SCAN+rVV10's quantum vibrations of the atoms that the zero-point terms cover, with those under 50 cm⁻¹ raised to that. The spread is that of the methods with dispersion. It isn't the whole error, since tunnelling, other paths, anharmonic motion and the other atoms' entropy are left out. None is given where a barrier is too low for the theory, or from a molecule that the method binds by under 3kT. They haven't been checked against measurements, and aren't rates of growth or etching.", "tables": [{"of": "From the surface before the step over saddle 2. In HSE06-D3(BJ) another saddle or minimum gives a larger rise, so there the step is probably slower. The products lie above this saddle, so the whole step can be far slower.", "rates": [{"celsius": 700, "log10_per_second": {"r²SCAN+rVV10": null, "HSE06-D3(BJ)": null, "rev-vdW-DF2": 11.7, "RPBE": 11.4}}, {"celsius": 900, "log10_per_second": {"r²SCAN+rVV10": null, "HSE06-D3(BJ)": null, "rev-vdW-DF2": 12.1, "RPBE": 11.8}}, {"celsius": 1100, "log10_per_second": {"r²SCAN+rVV10": null, "HSE06-D3(BJ)": null, "rev-vdW-DF2": 12.3, "RPBE": 12.1}}]}, {"of": "Backwards from the path's end over saddle 2. The molecule can desorb instead, so this doesn't rank gases by how readily they react. In HSE06-D3(BJ) another saddle or minimum gives a larger rise, so there the step is probably slower.", "rates": [{"celsius": 700, "log10_per_second": {"r²SCAN+rVV10": 7.7, "HSE06-D3(BJ)": 6.5, "rev-vdW-DF2": 8.3, "RPBE": 8.1}, "spread_in_decades": 1.8}, {"celsius": 900, "log10_per_second": {"r²SCAN+rVV10": 8.7, "HSE06-D3(BJ)": 7.8, "rev-vdW-DF2": 9.2, "RPBE": 9.1}, "spread_in_decades": 1.4}, {"celsius": 1100, "log10_per_second": {"r²SCAN+rVV10": 9.5, "HSE06-D3(BJ)": 8.7, "rev-vdW-DF2": 9.9, "RPBE": 9.8}, "spread_in_decades": 1.2}]}]}, "notes": ["Where two minima follow each other on the path, the saddle between them wasn't located. They can differ in conformation or in bonding.", "HSE06-D3(BJ)'s values are less sure, since the program warned of saddle 1 (excitonic instability).", "In HSE06-D3(BJ) the total moment of saddle 1 doesn't fit the number of electrons, since levels are partly filled over the k-points. A state with a gap may lie lower in that method.", "In HSE06-D3(BJ) the atoms' moments differ much from r²SCAN+rVV10's in the surface before the step."], "states": {"about": "All of these are r²SCAN+rVV10's, unless a key names another method. An atom's number is its place in the cell, and a bonded neighbour is any atom within about 1.3 times the sum of the covalent radii, which at a saddle can be a mere contact. Energies count from the surface before the step, with any arriving gas far away. An imaginary wavenumber is from DFT's curvature along a direction that the optimiser's model gave, so its size is a lower limit. Stiff vibrations are the harmonic ones above 1300 cm⁻¹, of the atoms around the reacting bonds alone. Atoms' moments are Hirshfeld's. A slab's gap and edges are those of the whole thin slab at its k-points, surface states and underside included, so they aren't the material's own. Those points omit Γ, so they can overstate even the slab's gap, and serve only to compare states. Where a molecule has no bound empty level, its LUMO is a state of its box. The dipole is the whole cell's, and is positive where its positive end is on top.", "in_order": [{"state": "the surface before the step", "is": "a minimum", "energy_eV": 0.0, "lengths_Å": {"N126–H125": 3.9, "Ga3–H125": 1.55, "Ga6–N126": 1.96}, "stiff_vibrations_per_cm": [1570, 1962, 3449, 3531], "bonded_neighbours_Å": {"Ga3": "H125 1.55, N15 1.96, N13 1.99, N17 1.99", "Ga6": "N16 1.92, N17 1.95, N126 1.96, N20 1.97", "H125": "Ga3 1.55", "N126": "H127 1.02, H128 1.02, Ga6 1.96, Mg4 2.30"}, "bader_charges_e": {"Ga3": 1.49, "Ga6": 1.67, "H125": -0.39, "N126": -1.37}, "gap_eV": {"r²SCAN+rVV10": 0.0, "HSE06-D3(BJ)": 0.3}, "band_edges_from_the_vacuum_eV": {"HSE06-D3(BJ)": {"highest_filled": -7.06, "lowest_empty": -6.76}}, "dipole_e_Å": 0.92}, {"state": "the path's start", "is": "a minimum", "energy_eV": 0.0, "lengths_Å": {"N126–H125": 3.9, "Ga3–H125": 1.55, "Ga6–N126": 1.96}}, {"state": "saddle 1", "is": "a saddle", "energy_eV": 0.21, "lengths_Å": {"N126–H125": 3.39, "Ga3–H125": 1.55, "Ga6–N126": 1.88}, "angles_deg": {"Ga3–H125–N126": 96, "Ga6–N126–H125": 78}, "imaginary_wavenumber_per_cm": 114, "stiff_vibrations_per_cm": [1550, 1961, 3498, 3599], "bonded_neighbours_Å": {"Ga3": "H125 1.55, N15 1.96, N17 1.98, N13 1.99", "Ga6": "N126 1.88, N17 1.94, N16 1.94, N20 1.97", "H125": "Ga3 1.55", "N126": "H127 1.01, H128 1.01, Ga6 1.88"}, "bader_charges_e": {"Ga3": 1.49, "Ga6": 1.7, "H125": -0.38, "N126": -1.28}, "moments_muB": {"cell": 0.4, "N126": 0.11}, "gap_eV": {"r²SCAN+rVV10": 0.0, "HSE06-D3(BJ)": 0.0}, "dipole_e_Å": 0.87, "other_bonds_since_the_reactants": "Mg4–N126 parted"}, {"state": "intermediate 1", "is": "a minimum", "energy_eV": 0.17, "lengths_Å": {"N126–H125": 3.15, "Ga3–H125": 1.56, "Ga6–N126": 1.9}, "other_bonds_since_the_reactants": "Mg4–N126 parted"}, {"state": "saddle 2", "is": "a saddle", "energy_eV": 0.26, "lengths_Å": {"N126–H125": 2.62, "Ga3–H125": 1.59, "Ga6–N126": 1.95}, "angles_deg": {"Ga3–H125–N126": 106, "Ga6–N126–H125": 90}, "imaginary_wavenumber_per_cm": 213, "stiff_vibrations_per_cm": [1525, 1685, 3425, 3578], "bonded_neighbours_Å": {"Ga3": "H125 1.59, N15 1.93, N17 1.96, N13 1.96", "Ga6": "N17 1.91, N16 1.91, N20 1.94, N126 1.95", "H125": "Ga3 1.59", "N126": "H127 1.01, H128 1.02, Ga6 1.95"}, "bader_charges_e": {"Ga3": 1.52, "Ga6": 1.71, "H125": -0.34, "N126": -1.02}, "moments_muB": {"cell": 1.0, "N126": 0.55}, "gap_eV": {"r²SCAN+rVV10": 0.05, "HSE06-D3(BJ)": 0.58}, "dipole_e_Å": 1.16, "other_bonds_since_the_reactants": "Mg4–N126 parted"}, {"state": "intermediate 2", "is": "a minimum", "energy_eV": -1.05, "lengths_Å": {"N126–H125": 1.02, "Ga3–H125": 3.6, "Ga6–N126": 2.06}, "stiff_vibrations_per_cm": [1631, 1649, 3330, 3438, 3532], "bonded_neighbours_Å": {"Ga3": "N15 1.95, N17 1.99, N13 1.99", "Ga6": "N17 1.89, N16 1.90, N20 1.92, N126 2.06", "H125": "N126 1.02", "N126": "H125 1.02, H127 1.02, H128 1.02, Ga6 2.06"}, "bader_charges_e": {"Ga3": 1.1, "Ga6": 1.69, "H125": 0.41, "N126": -1.18}, "moments_muB": {"cell": 1.0, "Ga3": 0.54}, "gap_eV": {"r²SCAN+rVV10": 1.31, "HSE06-D3(BJ)": 1.81}, "dipole_e_Å": 1.32, "other_bonds_since_the_reactants": "Mg4–N126 parted"}, {"state": "the path's end", "is": "a minimum", "energy_eV": -1.09, "lengths_Å": {"N126–H125": 1.02, "Ga3–H125": 3.94, "Ga6–N126": 2.05}, "stiff_vibrations_per_cm": [1642, 1647, 3346, 3447, 3475], "bonded_neighbours_Å": {"Ga3": "N15 1.86, N13 1.87, N17 1.88", "Ga6": "N16 1.87, N17 1.91, N20 1.92, N126 2.05", "H125": "N126 1.02", "N126": "H125 1.02, H127 1.02, H128 1.02, Ga6 2.05"}, "bader_charges_e": {"Ga3": 1.58, "Ga6": 1.69, "H125": 0.41, "N126": -1.18}, "moments_muB": {"cell": 1.0, "Ga1": 0.52}, "gap_eV": {"r²SCAN+rVV10": 1.3, "HSE06-D3(BJ)": 1.77}, "dipole_e_Å": 1.29, "other_bonds_since_the_reactants": "Mg4–N126 parted"}, {"state": "the surface after the step", "is": "a minimum", "bonded_neighbours_Å": {"Ga3": "N17 1.97, N13 1.99, N15 1.99", "Ga6": "H119 1.56, N17 1.95, N16 1.95, N20 1.99"}, "bader_charges_e": {"Ga3": 1.12, "Ga6": 1.5}, "moments_muB": {"cell": 1.0, "Ga3": 0.57}, "gap_eV": {"r²SCAN+rVV10": 1.26, "HSE06-D3(BJ)": 1.78}, "band_edges_from_the_vacuum_eV": {"r²SCAN+rVV10": {"highest_filled": -4.94, "lowest_empty": -3.68}, "HSE06-D3(BJ)": {"highest_filled": -5.13, "lowest_empty": -3.35}}, "dipole_e_Å": 0.85, "other_bonds_since_the_reactants": "Ga6–H119 formed, and Ga5–H119 parted"}, {"state": "the leaving gas", "is": "a molecule of NH₃", "lengths_Å": {"N126–H125": 1.01}, "stiff_vibrations_per_cm": [1668, 1670, 3473, 3592, 3594], "bonded_neighbours_Å": {"H125": "N126 1.01", "N126": "H127 1.01, H128 1.01, H125 1.01"}, "bader_charges_e": {"H125": 0.35, "N126": -1.05}, "homo_lumo_gap_eV": {"r²SCAN+rVV10": 6.23, "HSE06-D3(BJ)": 6.76}}]}, "structures": {"about": "Positions in Å of the reacting groups and the atoms that hold them, with the vacuum along +z. The slab is periodic in its plane, so two bonded atoms may be printed a cell apart. The minima and saddles are r²SCAN+rVV10's.", "the path's start": "Ga3 0.91 1.59 16.53; Mg4 6.29 1.70 16.60; Ga6 3.73 3.11 16.41; N13 1.78 -0.02 15.73; N15 -0.90 1.60 15.78; N16 4.50 1.54 15.62; N17 1.88 3.19 15.83; N20 4.60 4.76 15.77; H125 1.02 1.54 18.07; N126 4.75 2.66 18.02; H127 4.99 3.43 18.65; H128 4.25 1.99 18.60", "saddle 1": "Ga3 0.90 1.59 16.51; Mg4 6.41 1.62 16.40; Ga6 3.65 3.17 16.44; N13 1.79 -0.01 15.75; N15 -0.91 1.59 15.77; N16 4.51 1.59 15.72; N17 1.82 3.18 15.78; N20 4.60 4.75 15.76; H125 1.00 1.56 18.06; N126 4.05 3.01 18.26; H127 4.42 3.81 18.76; H128 3.39 2.54 18.87", "saddle 2": "Ga3 0.91 1.61 16.43; Mg4 6.48 1.59 16.25; Ga6 3.59 3.18 16.34; N13 1.79 -0.01 15.75; N15 -0.90 1.58 15.78; N16 4.52 1.60 15.80; N17 1.80 3.20 15.72; N20 4.58 4.74 15.77; H125 1.19 1.68 18.00; N126 3.35 3.15 18.27; H127 4.00 2.87 19.00; H128 2.50 3.54 18.67", "the path's end": "Ga3 0.89 1.56 16.01; Mg4 6.46 1.58 16.24; Ga6 3.65 3.17 16.28; N13 1.83 -0.04 15.76; N15 -0.95 1.59 15.75; N16 4.52 1.60 15.76; N17 1.81 3.19 15.76; N20 4.59 4.76 15.75; H125 3.61 2.36 18.74; N126 3.62 3.29 18.33; H127 4.44 3.79 18.66; H128 2.78 3.78 18.63"}, "notes_on_the_results": {"doubts": ["As relaxed, the surface differs from the surface as it was built and described: it has gained 1 Ga–H bond and 1 Mg–N bond and has lost 1 Mg–H bond."]}, "run_times": ["relaxations with the learned potential PET-MAD and D3(BJ) (128 atoms): 205 s on 8 vCPUs (AMD EPYC).", "search for the step's paths with the learned potential PET-MAD and D3(BJ) (128 atoms): 1,628 s on 16 vCPUs (AMD EPYC).", "r²SCAN+rVV10 relaxation in our DFT code, with the learned potential PET-MAD choosing the steps, 3 runs (124 to 128 atoms): 446 to 1,267 s each on 16 vCPUs (AMD EPYC).", "r²SCAN+rVV10 single point in our DFT code, with a search for lower electronic states, 10 runs (124 to 128 atoms): 222 to 547 s each on 16 vCPUs (AMD EPYC, Intel Xeon).", "r²SCAN+rVV10 search for saddles and their ends in our DFT code, with the learned potential PET-MAD choosing the steps (128 atoms): 10,910 s on 16 vCPUs (AMD EPYC).", "r²SCAN+rVV10 relaxation of a molecule in our DFT code, with the learned potential PET-MAD choosing the steps (4 atoms): 25 s on 8 vCPUs (AMD EPYC).", "r²SCAN+rVV10 single point of a molecule in our DFT code, with a search for lower electronic states (4 atoms): 23 s on 8 vCPUs (AMD EPYC).", "rev-vdW-DF2 single point of a molecule in our DFT code, with a search for lower electronic states (4 atoms): 26 s on 8 vCPUs (AMD EPYC).", "RPBE single point of a molecule in our DFT code, with a search for lower electronic states (4 atoms): 10 s on 8 vCPUs (AMD EPYC).", "HSE06-D3(BJ) single point of a molecule in our DFT code, with a search for lower electronic states (4 atoms): 27 s on 8 vCPUs (AMD EPYC).", "rev-vdW-DF2 single point in our DFT code, with a search for lower electronic states (128 atoms): 225 s on 16 vCPUs (AMD EPYC).", "RPBE single point in our DFT code, with a search for lower electronic states (128 atoms): 310 s on 16 vCPUs (AMD EPYC).", "HSE06-D3(BJ) single point in our DFT code, with a search for lower electronic states (128 atoms): 42 s on one H200.", "rev-vdW-DF2 single points on 5 structures in our DFT code, with a search for lower electronic states (128 atoms): 1,371 s on 16 vCPUs (AMD EPYC).", "RPBE single points on 5 structures in our DFT code, with a search for lower electronic states (128 atoms): 1,142 s on 16 vCPUs (AMD EPYC).", "HSE06-D3(BJ) single points on 5 structures in our DFT code, with a search for lower electronic states (128 atoms): 121 s on one H200.", "r²SCAN+rVV10 force constants by finite differences in our DFT code, 6 runs (124 to 128 atoms): 2,337 to 2,812 s each on 16 vCPUs (AMD EPYC, Intel Xeon).", "r²SCAN+rVV10 force constants by finite differences in our DFT code (4 atoms): 84 s on 8 vCPUs (AMD EPYC)."]}